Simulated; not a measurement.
{"formula": "Ca6InO8", "space_group": "Fm-3m", "property": "magnetocrystalline anisotropy and orbital moments", "method": {"name": "r²SCAN with spin–orbit coupling, by second variation with a local stand-in for r²SCAN's exchange–correlation kernel in the spins' response", "program": "dft", "known_error": "On 20 ferromagnetic metals in our tests, given their measured structures and orders, it had the measured easy direction for 15 and the anisotropy constant within a factor of two for 10, but another order can reverse its sign."}, "notes": ["These values belong to the calculated collinear order, which may well not be the real one, and another order would have others.", "The finest k-mesh has 216 points, with 124 empty bands and a smearing of 0.1 eV.", "By its cubic symmetry the crystal has no anisotropy of second order.", "An element's sites are numbered as they come in the structure.", "The remaining notes are on the crystal's structure and ground state.", "Without a U, r²SCAN can turn an insulating oxide or halide with moments into a metal.", "r²SCAN can give a metal moments that are too large, or that the real one lacks, and can choose the wrong order."], "caution": "The crystal's structure or ground state is in some doubt; see the notes after the results.", "structure": {"cell": {"a": 9.539}, "sites": [["Ca", "24d", 0, 0.25, 0.25], ["In", "4a", 0, 0, 0], ["O", "8c", 0.25, 0.25, 0.25], ["O", "24e", 0.2278, 0, 0]], "relaxed_in": "r²SCAN", "starting_structure": "a calculated one from the Alexandria database"}, "values": {"anisotropy_constant_MJ_per_m3": null}, "ground_state": {"method": "r²SCAN", "program": "dft", "energy_above_hull_meV_per_atom": 80, "magnetic_order": "ferromagnetic", "kind_of_order_is_decided_in_this_method": false}, "notes_on_the_results": {"notes": ["None of the figures below is given as a value, since it is an oxide or a halide that comes out as a metal, which is often false and then spoils the anisotropy.", "Spin–orbit coupling is added to the collinear state by second variation. In r²SCAN the spin moments within atomic spheres are In 0.03, O2 0.16 μB. The net spin moment gives μ₀M = 0.05 T.", "Orbital moments within atomic spheres, in second variation, with the spins along a, and positive where parallel to the atom's spin: In 0.003 μB.", "The remaining notes are on the crystal's structure and ground state.", "The magnetic order is undecided, since the lowest states are too close to rank with confidence.", "The ground state's Fermi level lies about 0.2 eV below a gap of about 3.8 eV, with 1 hole between them for every 15 atoms."]}, "run_times": {"this_property": ["r²SCAN single point with force-theorem magnetic anisotropy (15 atoms, 6×6×6 k-mesh, spin-polarised): 55 s on 4 vCPUs (AMD EPYC)."]}}